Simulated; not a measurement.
{"formula": "PtSe2", "space_group": "P-3m1", "property": "relaxed structure and ground state", "method": {"name": "HSEsol", "program": "dft", "in_general": "The crystal is relaxed with density functional theory in a plane-wave PAW code, using HSEsol, a hybrid of PBEsol with a quarter of exact exchange at short range, with spin. DFT starts from a learned potential's guess (PET-MAD or PET-OMat) where that lies near the starting structure, and from the starting structure too where the guess goes far. A few collinear magnetic orders are tried wherever a moment survives, and the relaxation keeps the starting symmetry unless such an order lowers it. All this is at 0 K, for perfectly ordered crystals, without zero-point energy, spin–orbit coupling, a Hubbard U or long-range dispersion forces. Here r²SCAN relaxes each crystal first and searches its magnetic orders. HSEsol then relaxes it again on a coarser k-mesh, and its energy is corrected to the usual mesh by the change that r²SCAN shows between the two. In HSE06, where we tested it, that leaves an error of about 2 meV per atom in an insulator, and up to 20 in a metal. Where both functionals give a crystal no moments and a gap of over 0.15 eV, and r²SCAN shows that the coarser mesh displaces its structure, that is corrected in the same way.", "caveats": ["HSEsol keeps HSE06's screening length, which HSE06's authors chose partly by its agreement with 13 solids' measured band gaps, and this crystal may have been among them."]}, "structure": {"cell": {"a": 3.694, "c": 5.378}, "sites": [["Pt", "1a", 0, 0, 0], ["Se", "2d", "1/3", "2/3", 0.238]], "relaxed_in": "HSEsol", "starting_structure": "a measured one from the Crystallography Open Database", "before_relaxation": {"space_group": "P-3m1", "cell": {"a": 3.731, "c": 5.072}, "sites": [["Pt", "1a", 0, 0, 0], ["Se", "2d", "1/3", "2/3", 0.25]]}}, "values": {"volume_Å3_per_atom": 21.19, "density_g_per_cm3": 9.22, "formation_energy_eV_per_atom": -0.507, "band_gap_eV": 0.24, "least_direct_gap_eV": 0.87, "magnetic_order": "none"}, "measured": ["Measured at an unlisted temperature: a = 3.731 Å and c = 5.072 Å (Zeitschrift für Physikalische Chemie, Abteilung B: Chemie der Elementarprozesse, Aufbau der Materie 2, 349, 1929; COD 1539198). Cells that old were often given in kX units, and so may be 0.2% too short. The relaxed volume is 3.9% larger. In the measured cell, the relaxed fractional coordinates put every atom within 0.07 Å of its measured place."], "notes_on_the_results": {"notes": ["Relaxed PtSe₂: space group P-3m1, 3 atoms in the primitive cell, 21.19 Å³ per atom, 9.22 g/cm³", "Neighbours: Pt has 6 Se at 2.49 Å [PtSe₆ octahedron, angles 84 to 96°]. Se has 3 Pt at 2.49 Å. The shortest Pt–Pt distance is 3.69 Å.", "The strongest bonds, judged by their lengths, form layers, and the shortest contact between those is Se–Se at 3.53 Å.", "Formation energy: −0.507 eV per atom, from fcc Pt (space group Fm-3m, ferromagnetic in the lowest state that our search found in HSEsol, unlike the real metal) and trigonal Se (space group P3_121).", "Magnetism: no moments. No lower state with moments came from a search in r²SCAN, or from a start with high spins in HSEsol.", "r²SCAN had relaxed the crystal to 23.26 Å³ per atom.", "Band gap (HSEsol): 0.24 eV, indirect, from Γ to a point near k = (0, 0.28, 0.3). The least direct gap is 0.87 eV, at a point near k = (0, 0.26, 0.27). On this structure r²SCAN's gap is 0.08 eV, and its least direct gap is 0.57 eV. Here k is in the reciprocal axes of the conventional cell."]}, "run_times": {"this_calculation": ["r²SCAN single point, 4 runs (3 atoms): from 1 s (144 k-points) to 4 s (800 k-points) on 4 vCPUs (AMD EPYC), summing to 12 s.", "r²SCAN relaxation, 3 runs (3 atoms): from 5 s (288 k-points, 2 steps) to 23 s (288 k-points, 10 steps) on 4 vCPUs (AMD EPYC), summing to 43 s.", "HSEsol single point, 5 runs (3 atoms): from 8 s (144 k-points) to 21 s (144 k-points, spin-polarised) on 16 vCPUs, summing to 68 s.", "PBEsol+U single point (3 atoms, 36 k-points, spin-polarised): 2 s on 4 vCPUs (AMD EPYC).", "HSEsol relaxation, 2 runs (3 atoms, 144 k-points): 18 s (2 steps) and 74 s (9 steps) on 16 vCPUs.", "r²SCAN single point with band energies, 3 runs (3 atoms, 450 k-points): from 2 s (bands at 15 k-points) to 5 s (bands at 255 k-points) on 4 vCPUs (AMD EPYC), summing to 11 s.", "HSEsol single point with band energies, 3 runs (3 atoms, 288 k-points): from 24 s (bands at 3 k-points) to 58 s (bands at 11 k-points) on 16 vCPUs, summing to 2.2 min.", "Together these used 83 vCPU-minutes."]}}